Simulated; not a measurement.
{"formula": "AgCo2Te4", "space_group": "Fd-3m", "property": "band gap", "method": {"name": "HSE06, without phonons or spin–orbit coupling, but for the values that name the coupling", "program": "dft", "known_error": "In our tests HSE06 closed several narrow gaps, of up to 0.3 eV, and an optical one of 0.75 eV. A zero can also be false where the real crystal has a lower symmetry."}, "notes": ["The calculation keeps the crystal's symmetry, so it could miss a gap that needs orbitals or charges to order, or atoms to pair.", "The remaining notes are on the crystal's structure and ground state.", "r²SCAN puts the magnetic metals Cr, Fe and Co too low in energy beside many of their compounds, so this crystal's energy above the hull may be too high."], "values": {"band_gap_eV": 0.0, "band_gap_with_spin_orbit_eV": 0.0}, "structure": {"origin_choice": 2, "cell": {"a": 10.962}, "sites": [["Ag", "8a", 0.125, 0.125, 0.125], ["Co", "16d", 0.5, 0.5, 0.5], ["Te", "32e", 0.267, 0.267, 0.267]], "relaxed_in": "r²SCAN", "starting_structure": "a calculated one, made by putting other elements into a structure from the Materials Project or the Crystallography Open Database and relaxing it with the learned potential PET-OMat"}, "ground_state": {"method": "r²SCAN", "program": "dft", "energy_above_hull_meV_per_atom": 10, "band_gap_eV": 0.0, "band_gap_with_spin_orbit_eV": 0.0, "magnetic_order": "none"}, "notes_on_the_results": {"notes": ["When HSE06 is made self-consistent with spin–orbit coupling, there is still no gap."]}, "run_times": {"this_property": ["HSE06 single point with band energies (14 atoms, 4×4×4 k-mesh, bands at 2 k-points): 82 s on 16 vCPUs (AMD EPYC).", "HSE06 single point (14 atoms, 4×4×4 k-mesh): 46 s on 16 vCPUs (AMD EPYC).", "r²SCAN+SOC single point with band energies (14 atoms, 5×5×5 k-mesh, with a search for the band edges over many further k-points): 17 s on 16 vCPUs (AMD EPYC).", "HSE06+SOC single point (14 atoms, 4×4×4 k-mesh): 2.9 min on 32 vCPUs (AMD EPYC).", "Together these used 2.2 vCPU-hours."]}}